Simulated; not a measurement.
{"formula": "CuAlTe2", "space_group": "I-42d", "property": "the gap and the moments in a hybrid functional", "method": {"name": "a hybrid functional, starting from the crystal as relaxed in r²SCAN+rVV10", "program": "dft", "settings": {"hybrid": "B3LYP"}, "run_in": "B3LYP", "as_run": ["The DFT code calculated the crystal as relaxed in r²SCAN+rVV10, with no atom moved, in B3LYP, which has 20% exact exchange at every range, with parameters fitted to molecules."], "in_general": "Bands and any moments are made self-consistent in the hybrid from the ground state's magnetic order, with atoms held and without spin–orbit coupling. The less a crystal screens, the more exact exchange it needs. In our tests against 125 nonmagnetic solids' measured gaps, HSE06 was mostly nearer where PBE0 gave under 5 eV, which averaged 0.5 too wide. PBE0 was nearer above. Beyond 6.5 eV both fell short. The DFT code gives the levels and the moments, and our own scripts find the band edges among them.", "caveats": ["Spin–orbit coupling, which is left out, may narrow this gap. In our tests on 257 tellurides, pooled over methods from PBE and r²SCAN to hybrids and G₀W₀, it took 0.2 eV off the gap in the median, and up to 0.6."]}, "notes": ["The DFT code calculated the crystal as relaxed in r²SCAN+rVV10, with no atom moved, in B3LYP, which has 20% exact exchange at every range, with parameters fitted to molecules."], "values": {"band_gap_by_B3LYP_in_eV": 2.56}, "structure": {"cell": {"a": 6.014, "c": 11.955}, "sites": [["Cu", "4a", 0, 0, 0], ["Al", "4b", 0, 0, 0.5], ["Te", "8d", 0.2408, 0.25, 0.125]], "relaxed_in": "r²SCAN+rVV10", "starting_structure": "a calculated one from the Materials Project"}, "notes_on_the_results": {"notes": ["Band gap (B3LYP): 2.56 eV, direct, at Γ. Spin–orbit coupling, which is left out, may narrow this gap. In our tests on 257 tellurides, pooled over methods from PBE and r²SCAN to hybrids and G₀W₀, it took 0.2 eV off the gap in the median, and up to 0.6. r²SCAN+rVV10's own gap is 1.70 eV, and direct."]}, "run_times": {"this_calculation": ["B3LYP single point with band energies (8 atoms, 75 k-points, bands at 4 k-points): 27 s on 16 vCPUs (AMD EPYC)."]}}